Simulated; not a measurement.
{"formula": "CaMg5Ag2", "space_group": "Immm", "property": "Bader charges", "method": {"name": "r²SCAN, with Bader's analysis of the density", "program": "our DFT code", "known_error": "In our tests on over 100 crystals, our DFT code's and VASP's mean charges of an element differed by 0.01 e in the median, and by about 0.3 e at most, in perchlorates, where our DFT code's match a calculation with all the electrons."}, "notes": ["Sites are numbered by element in the order of the structure's list, and are given only where an element's atoms differ by 0.05 e or more.", "A Bader charge is not an oxidation state: in a salt it's usually smaller, and in an alloy it also counts how the atoms share the space.", "Our own script averages the atoms' charges, and gives any maximum of the density on a bond between two like atoms of a non-metal or metalloid to those atoms.", "Electrons between the atoms, as in an electride, count as an atom's unless the density has a maximum there."], "values": {"mean_charges_e": {"Ca": 1.4, "Mg": 1.02, "Ag": -3.26}, "charges_of_unlike_sites_e": {"Mg1": 0.97, "Mg2": 1.04}, "mean_basin_volumes_Å3": {"Ca": 16.9, "Mg": 13.3, "Ag": 51.8}}, "structure": {"cell": {"a": 4.231, "b": 8.492, "c": 10.398}, "sites": [["Ca", "2a", 0, 0, 0], ["Mg", "2d", 0.5, 0, 0.5], ["Mg", "8l", 0, 0.1873, 0.3442], ["Ag", "4j", 0.5, 0, 0.2353]], "relaxed_in": "r²SCAN", "starting_structure": "a calculated one from the Alexandria database"}, "ground_state": {"method": "r²SCAN", "program": "our DFT code", "energy_above_hull_meV_per_atom": 38, "magnetic_order": "none"}, "run_times": {"this_property": ["Our DFT code, r²SCAN single point with Bader charges (8 atoms, 540 k-points): 26 s on 4 vCPUs (AMD EPYC)."]}}